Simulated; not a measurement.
{"title": "On α-AlF₃(01-12) at its fivefold site, one Al atom takes 3 CH₃COO in exchange for the surface's halide", "sort": "ligand exchange", "process": "A model of a step in thermal atomic layer etching. Materials and reagents are varied systematically, so this pair needn't be a known or workable etch.", "surface": "α-AlF₃(01-12) at its fivefold site. The reacting atom is one of the top Al atoms, chosen for its low coordination. It starts with 5 F as neighbours, of which no F is terminal.", "notation": "Each energy is that of its equation's right side less the left, so it's negative where energy is released. What isn't in square brackets is a gas.", "series": [{"series": "On fluorides and fluorinated surfaces, a metal atom takes 3 CH₃COO in exchange for the surface's halide", "what_changes": "the surface", "here": "α-AlF₃(01-12) at its fivefold site"}, {"series": "On surfaces of AlF₃, a metal atom takes 3 CH₃COO in exchange for the surface's halide", "what_changes": "the face or the site", "here": "α-AlF₃(01-12) at its fivefold site"}, {"series": "On α-AlF₃(01-12) at its fivefold site, one Al atom takes 3 of an anionic ligand in exchange for the surface's halide", "what_changes": "the ligand", "here": "CH₃COO"}, {"series": "On α-AlF₃(01-12) at its fivefold site, one Al atom takes one CH₃COO after another", "what_changes": "their number", "here": 3}, {"series": "On fluorides and fluorinated surfaces, a metal atom takes as many CH₃COO as its valence", "what_changes": "the surface", "here": "α-AlF₃(01-12) at its fivefold site"}], "method": {"slab": "The slab was cut from the crystal, at r²SCAN+rVV10's lattice, as a stoichiometric and nonpolar one whose ending the learned potential PET-MAD chose. Both its sides were relaxed in r²SCAN+rVV10 before its lowest atoms were held. For this record DFT relaxed all but the 56 held atoms of the slab's 192 (Al₄₈F₁₄₄), in a periodic cell of 13.87 by 13.87 Å at 88° (1.92 nm²) that is 30 Å high.", "dft": "Plane-wave PAW DFT in our DFT code, with a cutoff of 570 eV (around which the plane waves fade out), the Γ point alone, Gaussian smearing of 0.02 eV and a dipole correction. Each gas is one molecule in a box, at the same cutoff. Structures were converged on r²SCAN+rVV10's own forces, to 0.03 eV/Å unless a doubt says otherwise, by our optimiser, in which a learned potential only chooses the next point. Each energy is then a single point with a search for lower electronic states, magnetic ones included. The values in HSE06-D3(BJ), rev-vdW-DF2, RPBE and ωB97M-V are such single points on r²SCAN+rVV10's structures, and not those methods' own minima or saddles. RPBE has no dispersion term, so can put a state that dispersion binds, as it does a large adsorbed molecule, far too high.", "search": "Each changed surface was searched with the potential PET-MAD-S 1.6, learned from r²SCAN without spin, with D3(BJ) added, in 480 to 576 relaxations from random starts, short hot dynamics, ligands placed anew and hops of anions. Only forms in which every ligand is whole and bonded to the reacting atom, and no other metal atom has moved by over 1.6 Å, were counted. Those counts include a deeper search, from new starts and with more moves of anions, for the surface with 2 CH₃COO on its Al atom and 2 F fewer, the surface with 3 CH₃COO on its Al atom and 3 F fewer and the surface without its Al atom and 3 F. The vacancy was also searched without the limit on moves. More starts were then made from these states' forms and their relatives' (with other ligands, or more or fewer, on this slab or a like one), and most were first relaxed and ranked with a second learned potential. Such a start led DFT to the given form of [the surface with 2 CH₃COO on its Al atom and 2 F fewer] and [the surface without its Al atom and 3 F, with its other metal atoms free to change sites]. This record's counts and times leave out that ranking, and the starts that weren't kept. Molecules' shapes and spins were searched with the learned potential OrbMol-v2. DFT relaxed the lowest one or few of each, and its own lowest is given. A lower form may exist.", "crystal": "The bulk crystal is AlF₃ in the space group R-3c, relaxed in r²SCAN+rVV10, with a 5×5×5 mesh of k-points."}, "known_errors": ["This sort missed our check against the temperatures at which chlorosilanes and TiCl₄ begin to etch fluoride powders, which tests only an order. Over 17 cases, the energy of an atom's whole removal from one flat face in r²SCAN+rVV10 put 28 of 38 like pairs (74%) in the measured order, where the mark was 75% and chance gives 50%. Those cases rest on seven slabs, and no other ligand or sort of surface was tested.", "A search with twice the effort and another seed led DFT to a form of one of the changed surfaces over 0.1 eV lower in 11 of 46 repeated cases (by up to 1.33 eV). Those repeats were made without any deeper search. On halides, slabs with 1.5 to 2.1 times the atoms changed 12 cases' energies by 0.076 eV on average (2.1% of their mean size), and by at most 0.22. VASP, on the same structures and where it found the same total moments, changed 26 cases' energies by 0.035 eV on average (1.3% of their mean size), and by at most 0.18. A finer k-mesh changed 24 cases' energies by 0.007 eV on average (0.2% of their mean size), and by at most 0.08.", "With two or more ligands on the atom, one search alone can miss a far lower form. ", "Molecules and crystals passed our check of the changes between like cases, against measured or tabulated enthalpies, which include the vibrations that these energies lack. r²SCAN+rVV10's mean errors, with their shares of the enthalpies' mean size, were 0.17 eV (5%) for 19 sublimations of halides, 0.10 eV (9%) for 13 gaseous dimers and adducts, 0.31 eV (33%) for 9 gas reactions that each exchange two to four F for Cl (half of it from InF₃ alone) and 0.33 eV (35%) for 4 reactions that form gaseous acetylacetonates. In the first two groups its values mostly lie above the enthalpies. On r²SCAN+rVV10's structures the four shares were 4, 8, 50 and 52% in HSE06-D3(BJ); 11, 10, 39 and 46% in rev-vdW-DF2; 43, 42, 41 and 53% in RPBE; 4, 5, 35 and 24% in ωB97M-V.", "Energies are electronic ones, extrapolated to no smearing, with no zero-point, thermal or entropy terms and no spin–orbit coupling. They hold for this slab and coverage, and the slab's size wasn't varied for this case.", "These are differences between minima. No barrier was calculated, nor any decomposition of the ligands, and each gas is the one written molecule, though some would condense or form larger ones."], "values": [{"quantity": "energy to take up the last ligand from its acid", "definition": "[the surface with 2 CH₃COO on its Al atom and 2 F fewer] + CH₃COOH → [the surface with 3 CH₃COO on its Al atom and 3 F fewer] + HF", "eV": {"r²SCAN+rVV10": 0.78, "HSE06-D3(BJ)": 0.86, "rev-vdW-DF2": 0.91, "RPBE": 1.75, "ωB97M-V": 0.72}, "agreement": "The 4 methods with dispersion agree on the sign, and span 0.19 eV, or 24% of r²SCAN+rVV10's value. RPBE, without dispersion, has the same sign as r²SCAN+rVV10."}, {"quantity": "energy for the atom to leave with its ligands", "definition": "[the surface with 3 CH₃COO on its Al atom and 3 F fewer] → [the surface without its Al atom and 3 F] + Al(CH₃COO)₃", "eV": {"r²SCAN+rVV10": 5.8, "HSE06-D3(BJ)": 5.06, "rev-vdW-DF2": 4.7, "RPBE": 1.32, "ωB97M-V": 5.73}, "agreement": "The 4 methods with dispersion agree on the sign, and span 1.10 eV, or 19% of r²SCAN+rVV10's value. RPBE, without dispersion, has the same sign as r²SCAN+rVV10."}, {"quantity": "energy for the atom to leave as its plain halide", "definition": "[the starting surface] → [the surface without its Al atom and 3 F] + AlF₃", "eV": {"r²SCAN+rVV10": 5.7, "HSE06-D3(BJ)": 5.23, "rev-vdW-DF2": 4.76, "RPBE": 3.24, "ωB97M-V": 5.46}, "agreement": "The 4 methods with dispersion agree on the sign, and span 0.94 eV, or 16% of r²SCAN+rVV10's value. RPBE, without dispersion, has the same sign as r²SCAN+rVV10."}, {"quantity": "energy of the whole removal from this site", "definition": "[the starting surface] + 3 CH₃COOH → [the surface without its Al atom and 3 F] + Al(CH₃COO)₃ + 3 HF", "eV": {"r²SCAN+rVV10": 5.25, "HSE06-D3(BJ)": 4.82, "rev-vdW-DF2": 4.53, "RPBE": 3.41, "ωB97M-V": 5.04}, "agreement": "The 4 methods with dispersion agree on the sign, and span 0.72 eV, or 14% of r²SCAN+rVV10's value. RPBE, without dispersion, has the same sign as r²SCAN+rVV10."}, {"quantity": "energy of the vacancy's healing", "definition": "[the surface without its Al atom and 3 F] → [the surface without its Al atom and 3 F, with its other metal atoms free to change sites]", "eV": {"r²SCAN+rVV10": -0.71, "HSE06-D3(BJ)": -0.54, "rev-vdW-DF2": -0.72, "RPBE": -0.78, "ωB97M-V": -0.74}, "agreement": "The 4 methods with dispersion agree on the sign, and span 0.20 eV, or 28% of r²SCAN+rVV10's value. RPBE, without dispersion, has the same sign as r²SCAN+rVV10."}, {"quantity": "energy of the whole removal from the bulk crystal", "definition": "[one Al atom's share of the bulk crystal] + 3 CH₃COOH → Al(CH₃COO)₃ + 3 HF", "eV": {"r²SCAN+rVV10": 2.99, "HSE06-D3(BJ)": 2.73, "rev-vdW-DF2": 2.6, "RPBE": 1.98, "ωB97M-V": 2.83}, "agreement": "The 4 methods with dispersion agree on the sign, and span 0.39 eV, or 13% of r²SCAN+rVV10's value. RPBE, without dispersion, has the same sign as r²SCAN+rVV10."}], "notes": ["In the search for the surface with 2 CH₃COO on its Al atom and 2 F fewer, the learned potential met a form 1.12 eV below the given one, in which a ligand was no longer bonded to the reacting atom, and which DFT didn't calculate. That form was passed over, so the state may be metastable.", "In the search for the surface with 3 CH₃COO on its Al atom and 3 F fewer, the learned potential met a form 1.94 eV below its own lowest, in which a ligand was no longer bonded to the reacting atom, and which DFT didn't calculate. That form was passed over, so the state may be metastable.", "With 3 CH₃COO, 1 of the surface's own F has gone to a new site, and that state's energy includes this, on which the methods can differ much.", "The energies of leaving and removal are to the vacancy at the atom's own site. Adding the energy of healing gives them once its neighbours have moved."], "states": {"about": "All of these are r²SCAN+rVV10's, unless a key names another method. An atom's number is its place in the cell, and a bonded neighbour is any atom within about 1.3 times the sum of the covalent radii. A slab's gap and edges are those of the whole thin slab at its k-points, surface states and underside included, so they aren't the material's own. Where a molecule has no bound empty level, its LUMO is a state of its box. The dipole is the whole cell's, and is positive where its positive end is on top. Numbers differ from state to state. Positions are those of the reacting atom, its ligands and their bonded neighbours, or of the atoms around a vacancy, with the vacuum along +z.", "each": [{"state": "the starting surface", "formula": "Al₄₈F₁₄₄", "bonded_neighbours_Å": {"Al16": "F102 1.73, F103 1.75, F101 1.76, F100 1.76, F104 1.76"}, "bonds_that_tie_it_to_the_surface_Å": {"Al16": [1.73, 1.75, 1.76, 1.76, 1.76]}, "bader_charges_e": {"Al16": 2.66}, "gap_eV": {"r²SCAN+rVV10": 6.76, "HSE06-D3(BJ)": 8.2}, "band_edges_from_the_vacuum_eV": {"r²SCAN+rVV10": {"highest_filled": -10.18, "lowest_empty": -3.42}, "HSE06-D3(BJ)": {"highest_filled": -11.37, "lowest_empty": -3.17}}, "dipole_e_Å": 0.0, "positions_Å": "Al16 10.92 3.88 14.53; F100 12.66 4.09 14.42; F101 10.80 5.52 15.13; F102 10.51 4.20 12.88; F103 9.29 3.56 15.10; F104 11.20 2.14 14.41"}, {"state": "the surface with 2 CH₃COO on its Al atom and 2 F fewer", "formula": "Al₄₈C₄H₆O₄F₁₄₂", "other_starts_relaxed_by_dft_lie_higher_by_eV": [0.13, 0.13], "bonded_neighbours_Å": {"Al16": "F102 1.78, F100 1.79, F101 1.83, F103 1.85, O201 1.85, O191 2.01"}, "bonds_that_tie_it_to_the_surface_Å": {"Al16": [1.78, 1.79, 1.83, 1.85]}, "ligands'_bonds_to_metal_atoms_Å": ["CH₃COO: O191–Al15 1.99, O191–Al16 2.01, O194–Al31 1.88", "CH₃COO: O198–Al18 1.82, O201–Al16 1.85"], "rise_from_its_starting_place_Å": 0.22, "bader_charges_e": {"Al16": 2.65, "O191": -1.4, "O194": -1.32, "O198": -1.37, "O201": -1.36, "sum over the ligands": -1.68}, "gap_eV": {"r²SCAN+rVV10": 6.0, "HSE06-D3(BJ)": 7.52}, "dipole_e_Å": 1.33}, {"state": "the surface with 3 CH₃COO on its Al atom and 3 F fewer", "formula": "Al₄₈C₆H₉O₆F₁₄₁", "other_starts_relaxed_by_dft_lie_higher_by_eV": [0.34, 0.34, 0.34, 0.62], "bonded_neighbours_Å": {"Al16": "F102 1.75, F101 1.84, F103 1.87, O200 1.89, O204 1.90, O190 1.98"}, "bonds_that_tie_it_to_the_surface_Å": {"Al16": [1.75, 1.84, 1.87]}, "ligands'_bonds_to_metal_atoms_Å": ["CH₃COO: O190–Al15 2.20, O190–Al16 1.98, O193–Al31 1.85", "CH₃COO: O197–Al18 1.83, O200–Al16 1.89", "CH₃COO: O204–Al16 1.90, O204–Al45 2.04, C205–Al45 2.33, O207–Al45 1.86"], "rise_from_its_starting_place_Å": 0.45, "bader_charges_e": {"Al16": 2.64, "O190": -1.39, "O193": -1.33, "O197": -1.36, "O200": -1.37, "O204": -1.4, "O207": -1.3, "sum over the ligands": -2.53}, "gap_eV": {"r²SCAN+rVV10": 5.34, "HSE06-D3(BJ)": 6.99}, "band_edges_from_the_vacuum_eV": {"r²SCAN+rVV10": {"highest_filled": -8.25, "lowest_empty": -2.91}, "HSE06-D3(BJ)": {"highest_filled": -9.41, "lowest_empty": -2.42}}, "dipole_e_Å": 1.71, "positions_Å": "Al15 11.07 7.50 14.77; Al16 10.88 3.84 14.98; Al18 10.87 0.44 14.79; Al31 7.69 7.28 14.61; Al45 14.58 3.79 14.80; F101 10.86 4.24 13.19; F102 9.20 3.35 14.81; F103 11.35 2.13 14.38; O190 10.26 5.63 15.58; C191 9.36 6.00 16.50; C192 9.47 5.58 17.92; O193 8.42 6.76 16.23; H194 8.47 5.57 18.34; H195 10.06 6.36 18.42; H196 9.96 4.63 18.04; O197 10.55 0.87 16.54; C198 10.55 1.95 17.20; C199 10.18 1.87 18.64; O200 10.83 3.09 16.72; H201 10.19 0.85 18.99; H202 9.17 2.28 18.74; H203 10.84 2.50 19.24; O204 12.68 4.30 15.35; C205 13.25 4.59 16.53; C206 12.65 5.36 17.62; O207 14.42 4.17 16.61; H208 12.02 6.17 17.24; H209 12.05 4.70 18.24; H210 13.47 5.77 18.20"}, {"state": "CH₃COOH", "formula": "C₂H₄O₂", "bonded_neighbours_Å": {"H1": "O2 0.97"}, "bader_charges_e": {"H1": 0.59, "O5": -1.23}}, {"state": "HF", "formula": "HF", "bonded_neighbours_Å": {"H1": "F2 0.92"}, "bader_charges_e": {"H1": 0.72, "F2": -0.72}}, {"state": "the surface without its Al atom and 3 F", "formula": "Al₄₇F₁₄₁", "other_starts_relaxed_by_dft_lie_higher_by_eV": [0.11, 0.18, 0.31], "bonded_neighbours_Å": {"F100": "Al14 1.70", "F101": "Al17 1.64", "Al35": "F176 1.64, F146 1.74, F91 1.78, F103 1.85, F141 1.87", "Al15": "F174 1.64, F98 1.77, F97 1.80, F99 1.82, F137 1.84", "Al17": "F101 1.64, F60 1.76, F114 1.81, F64 1.83, F102 1.83", "Al44": "F179 1.64, F171 1.72, F166 1.77, F167 1.85, F172 1.88", "F99": "Al43 1.78, Al15 1.82", "Al43": "F170 1.73, F168 1.75, F172 1.76, F169 1.77, F99 1.78"}, "gap_eV": {"r²SCAN+rVV10": 6.02, "HSE06-D3(BJ)": 7.42}, "dipole_e_Å": 0.46, "positions_Å": "Al15 11.12 7.30 14.75; Al17 10.87 0.34 14.80; Al35 7.53 3.87 14.70; Al43 14.56 7.33 14.50; Al44 14.53 3.80 14.86; F99 12.89 7.02 15.03; F100 10.51 4.28 12.85; F101 11.01 1.89 15.33"}, {"state": "Al(CH₃COO)₃", "formula": "AlC₆H₉O₆", "bonded_neighbours_Å": {"Al1": "O2 1.91, O12 1.91, O16 1.91, O19 1.92, O9 1.92, O5 1.92, C10 2.25, C3 2.25, C17 2.26"}, "bader_charges_e": {"Al1": 2.58, "O2": -1.33, "O5": -1.33, "O9": -1.33, "O12": -1.33, "O16": -1.33, "O19": -1.33}, "homo_lumo_gap_eV": {"r²SCAN+rVV10": 6.48, "HSE06-D3(BJ)": 7.86}, "positions_Å": "Al1 8.79 10.17 10.18; O2 7.61 8.72 10.59; C3 8.61 8.11 11.08; C4 8.47 6.77 11.70; O5 9.72 8.72 11.03; H6 7.99 6.88 12.67; H7 7.82 6.14 11.08; H8 9.44 6.31 11.84; O9 7.48 11.52 9.82; C10 7.61 11.89 11.03; C11 6.85 13.04 11.60; O12 8.45 11.23 11.73; H13 6.44 12.76 12.56; H14 6.07 13.36 10.92; H15 7.55 13.86 11.77; O16 9.20 9.69 8.37; C17 10.17 10.51 8.42; C18 11.10 10.70 7.28; O19 10.32 11.13 9.53; H20 11.92 9.98 7.39; H21 10.60 10.50 6.34; H22 11.53 11.70 7.30"}, {"state": "AlF₃", "formula": "AlF₃", "bonded_neighbours_Å": {"Al1": "F4 1.63, F3 1.63, F2 1.63"}, "bader_charges_e": {"Al1": 2.6, "F4": -0.87}}, {"state": "the surface without its Al atom and 3 F, with its other metal atoms free to change sites", "formula": "Al₄₇F₁₄₁", "other_starts_relaxed_by_dft_lie_higher_by_eV": [0.34, 0.46, 0.76, 0.89], "bonded_neighbours_Å": {"Al44": "F101 1.77, F100 1.78, F99 1.81, F91 1.90, F102 1.93, F142 1.97", "F102": "Al17 1.89, Al44 1.93", "F99": "Al44 1.81, Al15 1.90", "F100": "Al44 1.78, Al14 1.80", "F101": "Al44 1.77, Al35 1.84", "Al35": "F177 1.63, F175 1.81, F104 1.82, F178 1.83, F101 1.84", "Al16": "F136 1.76, F149 1.78, F105 1.80, F178 1.82, F104 1.82, F103 1.83", "Al33": "F171 1.63, F148 1.77, F147 1.80, F172 1.81, F166 1.89"}, "gap_eV": {"r²SCAN+rVV10": 6.68, "HSE06-D3(BJ)": 8.1}, "dipole_e_Å": 0.27}]}, "run_times": ["r²SCAN+rVV10 relaxation in our DFT code, with the learned potential PET-MAD choosing the steps, 18 runs (188 to 210 atoms): 57 to 654 s each on 16 vCPUs (AMD EPYC, AMD EPYC 9755, Intel Xeon, Intel Xeon 6975P-C).", "r²SCAN+rVV10 single point in our DFT code, with a search for lower electronic states, 18 runs (188 to 210 atoms): 75 to 294 s each on 16 vCPUs (AMD EPYC, AMD EPYC 9755, Intel Xeon, Intel Xeon 6975P-C).", "search for low forms with the learned potential PET-MAD and D3(BJ), 7 runs (188 to 210 atoms): 3,376 to 12,660 s each on 16 vCPUs (AMD EPYC, Intel Xeon).", "search for low forms with the learned potential PET-MAD and D3(BJ), 3 runs (188 to 192 atoms): 2,976 to 3,801 s each on 32 vCPUs (AMD EPYC).", "rev-vdW-DF2 single point in our DFT code, with a search for lower electronic states, 5 runs (188 to 210 atoms): 57 to 198 s each on 16 vCPUs (AMD EPYC, AMD EPYC 9755).", "RPBE single point in our DFT code, with a search for lower electronic states, 5 runs (188 to 210 atoms): 40 to 140 s each on 16 vCPUs (AMD EPYC, AMD EPYC 9755).", "HSE06-D3(BJ) single point in our DFT code, with a search for lower electronic states, 2 runs (188 to 192 atoms): 16 to 24 s each on one H200.", "ωB97M-V single point in our DFT code, with a search for lower electronic states, 2 runs (188 to 192 atoms): 45 to 52 s each on one H200.", "HSE06-D3(BJ) single point in our DFT code, with a search for lower electronic states, 3 runs (188 to 210 atoms): 21 to 29 s each on one H100.", "ωB97M-V single point in our DFT code, with a search for lower electronic states, 3 runs (188 to 210 atoms): 46 to 64 s each on one H100.", "search for a molecule's low forms with the learned potential OrbMol-v2, 4 runs (2 to 22 atoms): 14 to 65 s each on 8 vCPUs (AMD EPYC, Intel Xeon).", "r²SCAN+rVV10 relaxation of a molecule in our DFT code, with the learned potential OrbMol-v2 choosing the steps, 4 runs (2 to 22 atoms): 12 to 75 s each on 16 vCPUs (AMD EPYC, Intel Xeon).", "r²SCAN+rVV10 single point of a molecule in our DFT code, with a search for lower electronic states, 3 runs (2 to 8 atoms): 29 to 40 s each on 8 vCPUs (AMD EPYC).", "rev-vdW-DF2 single point of a molecule in our DFT code, with a search for lower electronic states, 3 runs (2 to 8 atoms): 18 to 25 s each on 8 vCPUs (AMD EPYC).", "RPBE single point of a molecule in our DFT code, with a search for lower electronic states, 3 runs (2 to 8 atoms): 9 to 12 s each on 8 vCPUs (AMD EPYC).", "HSE06-D3(BJ) single point of a molecule in our DFT code, with a search for lower electronic states, 3 runs (2 to 8 atoms): 19 to 28 s each on 8 vCPUs (AMD EPYC).", "ωB97M-V single point of a molecule in our DFT code, with a search for lower electronic states, 3 runs (2 to 8 atoms): 63 to 117 s each on 8 vCPUs (AMD EPYC).", "r²SCAN+rVV10 single point of a molecule in our DFT code, with a search for lower electronic states (22 atoms): 110 s on 16 vCPUs (Intel Xeon).", "rev-vdW-DF2 single point of a molecule in our DFT code, with a search for lower electronic states (22 atoms): 52 s on 16 vCPUs (Intel Xeon).", "RPBE single point of a molecule in our DFT code, with a search for lower electronic states (22 atoms): 26 s on 16 vCPUs (Intel Xeon).", "HSE06-D3(BJ) single point of a molecule in our DFT code, with a search for lower electronic states (22 atoms): 84 s on 16 vCPUs (Intel Xeon).", "ωB97M-V single point of a molecule in our DFT code, with a search for lower electronic states (22 atoms): 206 s on 16 vCPUs (Intel Xeon).", "r²SCAN+rVV10 single point of the bulk crystal in our DFT code, with a search for lower electronic states (8 atoms): 4 s on 16 vCPUs (AMD EPYC).", "rev-vdW-DF2 single point of the bulk crystal in our DFT code, with a search for lower electronic states (8 atoms): 4 s on 16 vCPUs (AMD EPYC).", "RPBE single point of the bulk crystal in our DFT code, with a search for lower electronic states (8 atoms): 3 s on 16 vCPUs (AMD EPYC).", "HSE06-D3(BJ) single point of the bulk crystal in our DFT code, with a search for lower electronic states (8 atoms): 42 s on 16 vCPUs (AMD EPYC).", "ωB97M-V single point of the bulk crystal in our DFT code, with a search for lower electronic states (8 atoms): 23 s on one H200."]}